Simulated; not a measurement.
{"material": "amorphous B₀.₈Mg₀.₂O₁.₄ on GaN", "family": "amorphous insulators on GaN and silicon carbide", "design": {"channel": "GaN", "host": "B", "guest": "Mg", "share": 0.2, "nitrogen": 0}, "what": "one periodic stack of amorphous B₀.₈Mg₀.₂O₁.₄ and GaN(0001), with two interfaces", "formula": "Ga120Mg12B48H18N120O93", "method": "Quenched from the melt with the learned potential PET-MAD, and partly relaxed in r²SCAN with the channel's inner planes held. The barriers use this stack's line-up, HSE06 edges for the channel, and dielectric-dependent PBE0 edges for the vibrating glass. The channel is two mirrored halves, whose backs are capped with hydrogen and face each other across a gap.", "check_against_measurements": {"summary": "Barriers for holes were compared with 18 photoemission values from three groups, mostly of simple oxides on GaN. A change of insulator within one group's values was 0.63 eV off, against 1.03 eV for predicting no change, but among the metal oxides alone it was hardly better than predicting no change. Barriers for electrons failed the same check (1.6 eV off, no better than no change), and oxynitrides, the interface's own dipole and the other properties are unchecked.", "properties": {"barrier for holes": {"bar": "missed, with an error in a change of 0.63 eV, where 0.5 was allowed and predicting no change gives 1.03", "least_change_taken_as_resolved": "0.65 eV"}}, "failed": {"barrier for electrons": "an error in a change of 1.63 eV, against a bar of 0.50 and 1.60 for predicting no change"}}, "known_limit": "Against 12 measured cases on GaN and SiC, ten of this method's conduction edges were within about 0.8 eV, as often high as low. MgO's was about 3 eV too low, and that of an oxide of Al and Ti 1.5 eV too high. So a change in the barrier for electrons between insulators was no better than predicting none.", "caveats": ["By our own rule, a cell is partly crystallised if its cations' strongest Bragg peak is over half a perfect crystal's. Glassy ones have 0.15 to 0.4 of it, and some lie between.", "The hybrid's gaps of these glasses can miss those of real films by about 2 eV either way. Silica's is 9.9 eV against a measured 8.9 (Afanas'ev and Stesmans, 2000), and MgO's barriers on GaN are 2.3 eV for holes and 0.1 for electrons, against a measured 1.2 and 2.8 (Supardan and colleagues, 2019)."], "quench_ps": 14.4, "partly_crystallised": false, "strongest_bragg_peak_of_the_cations": 0.188, "barriers_ev": {"electrons": 3.652, "holes": 2.136}, "r2scan_gap_at_one_k_point_ev": 1.759, "largest_force_left_ev_angstrom": 0.062, "structure_from_learned_potential": {"lattice_angstrom": [[9.567, 5.524, 0.0], [-9.567, 5.524, 0.0], [0.0, 0.0, 49.405]], "sites_fractional": [["Ga", 0.9952, 0.4949, 0.5689], ["Ga", 0.1647, 0.8295, 0.5684], ["Ga", 0.9941, 0.9991, 0.5678], ["Ga", 0.1703, 0.3315, 0.5678], ["Ga", 0.3234, 0.6675, 0.5702], ["Ga", 0.3346, 0.1593, 0.5676], ["Ga", 0.4954, 0.4947, 0.5674], ["Ga", 0.6641, 0.8379, 0.5678], ["Ga", 0.4975, 0.0, 0.5659], ["Ga", 0.6622, 0.3393, 0.5675], ["Ga", 0.8377, 0.6651, 0.5683], ["Ga", 0.8356, 0.1717, 0.5664], ["N", 0.158, 0.6606, 0.5547], ["N", 0.33, 0.9943, 0.5535], ["N", 0.1666, 0.1617, 0.5559], ["N", 0.3336, 0.5046, 0.5562], ["N", 0.4948, 0.8299, 0.5557], ["N", 0.4935, 0.3308, 0.5537], ["N", 0.6659, 0.6663, 0.5576], ["N", 0.8302, 0.0021, 0.5538], ["N", 0.6664, 0.1718, 0.5551], ["N", 0.8315, 0.4977, 0.5543], ["N", 0.0007, 0.8366, 0.5552], ["N", 0.0056, 0.3333, 0.5546], ["Ga", 0.1653, 0.6657, 0.5157], ["Ga", 0.3322, 0.999, 0.5148], ["Ga", 0.1667, 0.1656, 0.5158], ["Ga", 0.3332, 0.5012, 0.5159], ["Ga", 0.4987, 0.8321, 0.5156], ["Ga", 0.4992, 0.3326, 0.5148], ["Ga", 0.6672, 0.6666, 0.5161], ["Ga", 0.8334, 0.0005, 0.5149], ["Ga", 0.6669, 0.168, 0.5153], ["Ga", 0.8337, 0.4996, 0.5153], ["Ga", 0.0009, 0.8341, 0.5157], ["Ga", 0.0012, 0.3341, 0.5153], ["N", 0.0, 0.5, 0.5024], ["N", 0.1667, 0.8333, 0.5024], ["N", 0.0, 0.0, 0.5024], ["N", 0.1667, 0.3333, 0.5024], ["N", 0.3333, 0.6667, 0.5024], ["N", 0.3333, 0.1667, 0.5024], ["N", 0.5, 0.5, 0.5024], ["N", 0.6667, 0.8333, 0.5024], ["N", 0.5, 0.0, 0.5024], ["N", 0.6667, 0.3333, 0.5024], ["N", 0.8333, 0.6667, 0.5024], ["N", 0.8333, 0.1667, 0.5024], ["Ga", 0.0, 0.5, 0.4628], ["Ga", 0.1667, 0.8333, 0.4628], ["Ga", 0.0, 0.0, 0.4628], ["Ga", 0.1667, 0.3333, 0.4628], ["Ga", 0.3333, 0.6667, 0.4628], ["Ga", 0.3333, 0.1667, 0.4628], ["Ga", 0.5, 0.5, 0.4628], ["Ga", 0.6667, 0.8333, 0.4628], ["Ga", 0.5, 0.0, 0.4628], ["Ga", 0.6667, 0.3333, 0.4628], ["Ga", 0.8333, 0.6667, 0.4628], ["Ga", 0.8333, 0.1667, 0.4628], ["N", 0.1667, 0.6667, 0.4498], ["N", 0.3333, 1.0, 0.4498], ["N", 0.1667, 0.1667, 0.4498], ["N", 0.3333, 0.5, 0.4498], ["N", 0.5, 0.8333, 0.4498], ["N", 0.5, 0.3333, 0.4498], ["N", 0.6667, 0.6667, 0.4498], ["N", 0.8333, 1.0, 0.4498], ["N", 0.6667, 0.1667, 0.4498], ["N", 0.8333, 0.5, 0.4498], ["N", 0.0, 0.8333, 0.4498], ["N", 1.0, 0.3333, 0.4498], ["Ga", 0.1667, 0.6667, 0.4102], ["Ga", 0.3333, 1.0, 0.4102], ["Ga", 0.1667, 0.1667, 0.4102], ["Ga", 0.3333, 0.5, 0.4102], ["Ga", 0.5, 0.8333, 0.4102], ["Ga", 0.5, 0.3333, 0.4102], ["Ga", 0.6667, 0.6667, 0.4102], ["Ga", 0.8333, 1.0, 0.4102], ["Ga", 0.6667, 0.1667, 0.4102], ["Ga", 0.8333, 0.5, 0.4102], ["Ga", 0.0, 0.8333, 0.4102], ["Ga", 1.0, 0.3333, 0.4102], ["N", 0.0, 0.5, 0.3973], ["N", 0.1667, 0.8333, 0.3973], ["N", 0.0, 0.0, 0.3973], ["N", 0.1667, 0.3333, 0.3973], ["N", 0.3333, 0.6667, 0.3973], ["N", 0.3333, 0.1667, 0.3973], ["N", 0.5, 0.5, 0.3973], ["N", 0.6667, 0.8333, 0.3973], ["N", 0.5, 0.0, 0.3973], ["N", 0.6667, 0.3333, 0.3973], ["N", 0.8333, 0.6667, 0.3973], ["N", 0.8333, 0.1667, 0.3973], ["Ga", 0.0, 0.5, 0.3576], ["Ga", 0.1667, 0.8333, 0.3576], ["Ga", 0.0, 0.0, 0.3576], ["Ga", 0.1667, 0.3333, 0.3576], ["Ga", 0.3333, 0.6667, 0.3576], ["Ga", 0.3333, 0.1667, 0.3576], ["Ga", 0.5, 0.5, 0.3576], ["Ga", 0.6667, 0.8333, 0.3576], ["Ga", 0.5, 0.0, 0.3576], ["Ga", 0.6667, 0.3333, 0.3576], ["Ga", 0.8333, 0.6667, 0.3576], ["Ga", 0.8333, 0.1667, 0.3576], ["N", 0.1667, 0.6667, 0.3447], ["N", 0.3333, 1.0, 0.3447], ["N", 0.1667, 0.1667, 0.3447], ["N", 0.3333, 0.5, 0.3447], ["N", 0.5, 0.8333, 0.3447], ["N", 0.5, 0.3333, 0.3447], ["N", 0.6667, 0.6667, 0.3447], ["N", 0.8333, 1.0, 0.3447], ["N", 0.6667, 0.1667, 0.3447], ["N", 0.8333, 0.5, 0.3447], ["N", 0.0, 0.8333, 0.3447], ["N", 1.0, 0.3333, 0.3447], ["H", 0.3333, 1.0, 0.324], ["H", 0.1667, 0.1667, 0.324], ["H", 0.3333, 0.5, 0.324], ["H", 0.5, 0.8333, 0.324], ["H", 0.6667, 0.6667, 0.324], ["H", 0.6667, 0.1667, 0.324], ["H", 0.8333, 0.5, 0.324], ["H", 0.0, 0.8333, 0.324], ["H", 1.0, 0.3333, 0.324], ["Ga", 0.0053, 0.5017, 0.0003], ["Ga", 0.1686, 0.8384, 0.0013], ["Ga", 0.9962, 0.0012, 0.9991], ["Ga", 0.1713, 0.334, 0.9981], ["Ga", 0.3288, 0.6671, 0.0019], ["Ga", 0.3307, 0.1625, 0.0004], ["Ga", 0.5034, 0.5027, 0.001], ["Ga", 0.6638, 0.8288, 0.0015], ["Ga", 0.5032, 0.0038, 0.0016], ["Ga", 0.663, 0.3251, 0.9985], ["Ga", 0.8347, 0.6684, 0.0024], ["Ga", 0.8349, 0.1631, 0.0003], ["N", 0.1649, 0.6702, 0.0144], ["N", 0.3375, 0.0012, 0.0144], ["N", 0.1656, 0.1667, 0.0125], ["N", 0.3343, 0.5018, 0.0127], ["N", 0.498, 0.8336, 0.013], ["N", 0.4996, 0.3321, 0.0119], ["N", 0.6689, 0.667, 0.0147], ["N", 0.8285, 0.9946, 0.0138], ["N", 0.6709, 0.1671, 0.0136], ["N", 0.8318, 0.4957, 0.011], ["N", 0.0007, 0.8372, 0.0133], ["N", 0.0037, 0.3332, 0.012], ["Ga", 0.1663, 0.6674, 0.0532], ["Ga", 0.334, 0.0002, 0.0532], ["Ga", 0.1663, 0.1668, 0.052], ["Ga", 0.3329, 0.4995, 0.0524], ["Ga", 0.4999, 0.8337, 0.0527], ["Ga", 0.5001, 0.3328, 0.052], ["Ga", 0.6669, 0.667, 0.0534], ["Ga", 0.8331, 0.9993, 0.0527], ["Ga", 0.6677, 0.167, 0.0527], ["Ga", 0.8329, 0.4985, 0.0519], ["Ga", 0.0006, 0.8349, 0.0526], ["Ga", 0.0011, 0.3331, 0.0519], ["N", 0.0, 0.5, 0.0655], ["N", 0.1667, 0.8333, 0.0655], ["N", 0.0, 0.0, 0.0655], ["N", 0.1667, 0.3333, 0.0655], ["N", 0.3333, 0.6667, 0.0655], ["N", 0.3333, 0.1667, 0.0655], ["N", 0.5, 0.5, 0.0655], ["N", 0.6667, 0.8333, 0.0655], ["N", 0.5, 0.0, 0.0655], ["N", 0.6667, 0.3333, 0.0655], ["N", 0.8333, 0.6667, 0.0655], ["N", 0.8333, 0.1667, 0.0655], ["Ga", 0.0, 0.5, 0.1051], ["Ga", 0.1667, 0.8333, 0.1051], ["Ga", 0.0, 0.0, 0.1051], ["Ga", 0.1667, 0.3333, 0.1051], ["Ga", 0.3333, 0.6667, 0.1051], ["Ga", 0.3333, 0.1667, 0.1051], ["Ga", 0.5, 0.5, 0.1051], ["Ga", 0.6667, 0.8333, 0.1051], ["Ga", 0.5, 0.0, 0.1051], ["Ga", 0.6667, 0.3333, 0.1051], ["Ga", 0.8333, 0.6667, 0.1051], ["Ga", 0.8333, 0.1667, 0.1051], ["N", 0.1667, 0.6667, 0.1181], ["N", 0.3333, 1.0, 0.1181], ["N", 0.1667, 0.1667, 0.1181], ["N", 0.3333, 0.5, 0.1181], ["N", 0.5, 0.8333, 0.1181], ["N", 0.5, 0.3333, 0.1181], ["N", 0.6667, 0.6667, 0.1181], ["N", 0.8333, 1.0, 0.1181], ["N", 0.6667, 0.1667, 0.1181], ["N", 0.8333, 0.5, 0.1181], ["N", 0.0, 0.8333, 0.1181], ["N", 1.0, 0.3333, 0.1181], ["Ga", 0.1667, 0.6667, 0.1577], ["Ga", 0.3333, 1.0, 0.1577], ["Ga", 0.1667, 0.1667, 0.1577], ["Ga", 0.3333, 0.5, 0.1577], ["Ga", 0.5, 0.8333, 0.1577], ["Ga", 0.5, 0.3333, 0.1577], ["Ga", 0.6667, 0.6667, 0.1577], ["Ga", 0.8333, 1.0, 0.1577], ["Ga", 0.6667, 0.1667, 0.1577], ["Ga", 0.8333, 0.5, 0.1577], ["Ga", 0.0, 0.8333, 0.1577], ["Ga", 1.0, 0.3333, 0.1577], ["N", 0.0, 0.5, 0.1707], ["N", 0.1667, 0.8333, 0.1707], ["N", 0.0, 0.0, 0.1707], ["N", 0.1667, 0.3333, 0.1707], ["N", 0.3333, 0.6667, 0.1707], ["N", 0.3333, 0.1667, 0.1707], ["N", 0.5, 0.5, 0.1707], ["N", 0.6667, 0.8333, 0.1707], ["N", 0.5, 0.0, 0.1707], ["N", 0.6667, 0.3333, 0.1707], ["N", 0.8333, 0.6667, 0.1707], ["N", 0.8333, 0.1667, 0.1707], ["Ga", 0.0, 0.5, 0.2103], ["Ga", 0.1667, 0.8333, 0.2103], ["Ga", 0.0, 0.0, 0.2103], ["Ga", 0.1667, 0.3333, 0.2103], ["Ga", 0.3333, 0.6667, 0.2103], ["Ga", 0.3333, 0.1667, 0.2103], ["Ga", 0.5, 0.5, 0.2103], ["Ga", 0.6667, 0.8333, 0.2103], ["Ga", 0.5, 0.0, 0.2103], ["Ga", 0.6667, 0.3333, 0.2103], ["Ga", 0.8333, 0.6667, 0.2103], ["Ga", 0.8333, 0.1667, 0.2103], ["N", 0.1667, 0.6667, 0.2232], ["N", 0.3333, 1.0, 0.2232], ["N", 0.1667, 0.1667, 0.2232], ["N", 0.3333, 0.5, 0.2232], ["N", 0.5, 0.8333, 0.2232], ["N", 0.5, 0.3333, 0.2232], ["N", 0.6667, 0.6667, 0.2232], ["N", 0.8333, 1.0, 0.2232], ["N", 0.6667, 0.1667, 0.2232], ["N", 0.8333, 0.5, 0.2232], ["N", 0.0, 0.8333, 0.2232], ["N", 1.0, 0.3333, 0.2232], ["H", 0.3333, 1.0, 0.2439], ["H", 0.1667, 0.1667, 0.2439], ["H", 0.3333, 0.5, 0.2439], ["H", 0.5, 0.8333, 0.2439], ["H", 0.6667, 0.6667, 0.2439], ["H", 0.6667, 0.1667, 0.2439], ["H", 0.8333, 0.5, 0.2439], ["H", 0.0, 0.8333, 0.2439], ["H", 1.0, 0.3333, 0.2439], ["O", 0.1499, 0.8474, 0.7293], ["B", 0.1768, 0.6147, 0.9525], ["B", 0.3788, 0.8823, 0.7852], ["O", 0.1692, 0.6272, 0.9241], ["B", 0.9919, 0.7123, 0.8474], ["B", 0.8152, 0.5455, 0.8176], ["B", 0.4148, 0.0666, 0.692], ["O", 0.198, 0.6985, 0.8808], ["O", 0.6828, 0.7929, 0.7292], ["O", 0.9677, 0.4523, 0.6051], ["B", 0.3666, 0.7376, 0.8222], ["O", 0.0745, 0.29, 0.7129], ["O", 0.6931, 0.2828, 0.787], ["O", 0.3781, 0.1442, 0.6034], ["Mg", 0.9493, 0.7524, 0.7839], ["B", 0.9445, 0.0671, 0.8994], ["O", 0.4964, 0.1217, 0.6417], ["O", 0.3009, 0.785, 0.7039], ["O", 0.495, 0.5085, 0.8878], ["O", 0.053, 0.5333, 0.9642], ["B", 0.5738, 0.6077, 0.7931], ["O", 0.9732, 0.0205, 0.963], ["B", 0.8863, 0.3299, 0.617], ["O", 0.8609, 0.8164, 0.759], ["B", 0.5718, 0.1465, 0.9503], ["B", 0.2662, 0.2365, 0.7381], ["Mg", 0.6827, 0.0483, 0.6249], ["B", 0.4456, 0.3729, 0.8173], ["O", 0.4759, 0.2053, 0.6837], ["O", 0.325, 0.4445, 0.6437], ["O", 0.2452, 0.4698, 0.6864], ["O", 0.1795, 0.8673, 0.9647], ["O", 0.8091, 0.046, 0.6521], ["O", 0.5803, 0.6631, 0.9243], ["Mg", 0.4899, 0.8377, 0.8729], ["O", 0.2131, 0.2511, 0.9189], ["Mg", 0.0113, 0.1515, 0.6333], ["O", 0.7639, 0.9826, 0.699], ["O", 0.0518, 0.1589, 0.8834], ["O", 0.2886, 0.6657, 0.6067], ["O", 0.1189, 0.1586, 0.7455], ["O", 0.6382, 0.2712, 0.9621], ["B", 0.2615, 0.9941, 0.9531], ["O", 0.4783, 0.47, 0.7967], ["B", 0.2197, 0.7297, 0.6174], ["O", 0.0142, 0.9717, 0.7009], ["Mg", 0.9987, 0.5625, 0.9004], ["O", 0.6433, 0.3826, 0.6032], ["B", 0.1686, 0.8192, 0.7569], ["O", 0.0444, 0.6708, 0.7646], ["O", 0.7664, 0.4403, 0.8366], ["B", 0.9985, 0.5513, 0.7496], ["O", 0.3885, 0.1034, 0.885], ["O", 0.8577, 0.4378, 0.7538], ["B", 0.6594, 0.865, 0.7098], ["O", 0.5165, 0.3476, 0.6446], ["O", 0.546, 0.1382, 0.9208], ["Mg", 0.3071, 0.0931, 0.7816], ["B", 0.8324, 0.4664, 0.8613], ["B", 0.4695, 0.548, 0.9122], ["O", 0.6337, 0.6961, 0.8159], ["O", 0.9118, 0.0998, 0.9232], ["O", 0.308, 0.6847, 0.9641], ["O", 0.8446, 0.1992, 0.6041], ["O", 0.4255, 0.7989, 0.799], ["O", 0.946, 0.4421, 0.6836], ["B", 0.2052, 0.8441, 0.7028], ["Mg", 0.0403, 0.9454, 0.7384], ["O", 0.9317, 0.6068, 0.8666], ["O", 0.3707, 0.9135, 0.8589], ["B", 0.1838, 0.2498, 0.892], ["O", 0.8266, 0.3079, 0.6424], ["O", 0.5211, 0.0162, 0.9626], ["B", 0.2662, 0.7136, 0.9048], ["O", 0.8143, 0.2043, 0.6856], ["Mg", 0.1377, 0.5845, 0.6944], ["B", 0.4552, 0.0947, 0.615], ["B", 0.3185, 0.3976, 0.6185], ["O", 0.3071, 0.3462, 0.7195], ["B", 0.411, 0.4172, 0.8679], ["B", 0.2079, 0.4091, 0.6596], ["B", 0.7403, 0.9185, 0.8752], ["O", 0.8972, 0.6219, 0.9219], ["O", 0.9458, 0.9929, 0.6049], ["O", 0.8381, 0.6971, 0.9651], ["B", 0.8136, 0.8856, 0.6132], ["O", 0.4503, 0.711, 0.8408], ["O", 0.8, 0.7746, 0.627], ["B", 0.8716, 0.6607, 0.9435], ["Mg", 0.9069, 0.3257, 0.7209], ["B", 0.5404, 0.381, 0.6177], ["B", 0.4056, 0.0782, 0.9113], ["B", 0.8759, 0.3274, 0.6689], ["B", 0.581, 0.6596, 0.9525], ["O", 0.4048, 0.7919, 0.9088], ["B", 0.7931, 0.074, 0.6781], ["O", 0.2967, 0.825, 0.7635], ["O", 0.349, 0.2, 0.7495], ["O", 0.2413, 0.7115, 0.8323], ["O", 0.1747, 0.7033, 0.6446], ["O", 0.8393, 0.1418, 0.9639], ["B", 0.0818, 0.7332, 0.6578], ["O", 0.418, 0.0096, 0.7954], ["O", 0.6937, 0.8877, 0.6048], ["Mg", 0.6855, 0.1806, 0.8847], ["O", 0.7926, 0.5303, 0.791], ["O", 0.2728, 0.327, 0.8718], ["O", 0.9108, 0.6865, 0.8244], ["O", 0.5152, 0.0234, 0.6032], ["O", 0.6135, 0.7869, 0.9645], ["B", 0.5867, 0.733, 0.8373], ["O", 0.8271, 0.3793, 0.8807], ["O", 0.4717, 0.4291, 0.8436], ["O", 0.2936, 0.9896, 0.9258], ["B", 0.4966, 0.2283, 0.6569], ["O", 0.9038, 0.6684, 0.602], ["O", 0.2029, 0.3481, 0.9615], ["B", 0.0646, 0.0211, 0.6781], ["O", 0.6671, 0.797, 0.8598], ["O", 0.32, 0.1231, 0.9643], ["O", 0.4996, 0.0138, 0.6998], ["O", 0.2753, 0.984, 0.6913], ["Mg", 0.4813, 0.8345, 0.9459], ["O", 0.2009, 0.8275, 0.6042], ["O", 0.0773, 0.325, 0.6529], ["O", 0.9102, 0.1845, 0.7467], ["O", 0.4064, 0.2393, 0.8122], ["B", 0.4415, 0.8704, 0.702], ["O", 0.8592, 0.9405, 0.8867], ["B", 0.2536, 0.362, 0.9365], ["B", 0.4355, 0.0565, 0.8638], ["O", 0.0911, 0.7422, 0.6856], ["B", 0.7737, 0.4038, 0.7765], ["O", 0.5396, 0.5378, 0.965], ["O", 0.5228, 0.8112, 0.7021], ["O", 0.9756, 0.7458, 0.6472], ["O", 0.344, 0.4934, 0.9254], ["Mg", 0.5543, 0.182, 0.813], ["B", 0.2126, 0.3687, 0.7064], ["B", 0.7251, 0.7618, 0.7524], ["O", 0.1347, 0.9113, 0.7738], ["O", 0.1987, 0.3159, 0.6046], ["O", 0.4541, 0.4348, 0.6061], ["O", 0.6778, 0.9973, 0.8797], ["B", 0.9102, 0.0862, 0.9513], ["O", 0.5604, 0.1424, 0.8526], ["O", 0.1206, 0.8192, 0.8505], ["B", 0.2308, 0.7872, 0.8551], ["B", 0.8982, 0.7295, 0.6249], ["B", 0.0263, 0.2036, 0.7365], ["O", 0.6191, 0.66, 0.7686], ["O", 0.0689, 0.5245, 0.7315], ["O", 0.1075, 0.0795, 0.6555]]}, "structure_after_r2scan": {"lattice_angstrom": [[9.567, 5.524, 0.0], [-9.567, 5.524, 0.0], [0.0, 0.0, 49.405]], "sites_fractional": [["Ga", 0.9956, 0.4955, 0.5688], ["Ga", 0.1649, 0.8301, 0.5682], ["Ga", 0.9943, 0.0007, 0.5677], ["Ga", 0.1707, 0.3323, 0.5679], ["Ga", 0.324, 0.6685, 0.57], ["Ga", 0.3342, 0.1595, 0.5678], ["Ga", 0.496, 0.4951, 0.5674], ["Ga", 0.6647, 0.8387, 0.5677], ["Ga", 0.4974, 0.0011, 0.566], ["Ga", 0.6622, 0.3393, 0.5676], ["Ga", 0.8376, 0.6655, 0.5685], ["Ga", 0.835, 0.173, 0.5664], ["N", 0.1585, 0.6612, 0.5546], ["N", 0.3301, 0.995, 0.5535], ["N", 0.1669, 0.1628, 0.5558], ["N", 0.3342, 0.5051, 0.5562], ["N", 0.4956, 0.8313, 0.5556], ["N", 0.4934, 0.3311, 0.5537], ["N", 0.6661, 0.667, 0.5574], ["N", 0.8303, 0.0035, 0.5538], ["N", 0.6659, 0.1721, 0.5548], ["N", 0.8317, 0.4984, 0.5544], ["N", 0.0005, 0.8372, 0.5552], ["N", 0.006, 0.3338, 0.5546], ["Ga", 0.1653, 0.6657, 0.5157], ["Ga", 0.3324, 0.9991, 0.5149], ["Ga", 0.1668, 0.1658, 0.5158], ["Ga", 0.3333, 0.5014, 0.516], ["Ga", 0.4988, 0.8324, 0.5157], ["Ga", 0.4992, 0.3326, 0.5149], ["Ga", 0.6672, 0.6667, 0.5162], ["Ga", 0.8334, 0.0008, 0.5149], ["Ga", 0.6668, 0.168, 0.5154], ["Ga", 0.8337, 0.4997, 0.5155], ["Ga", 0.0008, 0.8342, 0.5158], ["Ga", 0.0013, 0.3341, 0.5154], ["N", 0.0, 0.5, 0.5024], ["N", 0.1667, 0.8333, 0.5024], ["N", 0.0, 0.0, 0.5024], ["N", 0.1667, 0.3333, 0.5024], ["N", 0.3333, 0.6667, 0.5024], ["N", 0.3333, 0.1667, 0.5024], ["N", 0.5, 0.5, 0.5024], ["N", 0.6667, 0.8333, 0.5024], ["N", 0.5, 0.0, 0.5024], ["N", 0.6667, 0.3333, 0.5024], ["N", 0.8333, 0.6667, 0.5024], ["N", 0.8333, 0.1667, 0.5024], ["Ga", 0.0, 0.5, 0.4628], ["Ga", 0.1667, 0.8333, 0.4628], ["Ga", 0.0, 0.0, 0.4628], ["Ga", 0.1667, 0.3333, 0.4628], ["Ga", 0.3333, 0.6667, 0.4628], ["Ga", 0.3333, 0.1667, 0.4628], ["Ga", 0.5, 0.5, 0.4628], ["Ga", 0.6667, 0.8333, 0.4628], ["Ga", 0.5, 0.0, 0.4628], ["Ga", 0.6667, 0.3333, 0.4628], ["Ga", 0.8333, 0.6667, 0.4628], ["Ga", 0.8333, 0.1667, 0.4628], ["N", 0.1667, 0.6667, 0.4498], ["N", 0.3333, 1.0, 0.4498], ["N", 0.1667, 0.1667, 0.4498], ["N", 0.3333, 0.5, 0.4498], ["N", 0.5, 0.8333, 0.4498], ["N", 0.5, 0.3333, 0.4498], ["N", 0.6667, 0.6667, 0.4498], ["N", 0.8333, 1.0, 0.4498], ["N", 0.6667, 0.1667, 0.4498], ["N", 0.8333, 0.5, 0.4498], ["N", 0.0, 0.8333, 0.4498], ["N", 1.0, 0.3333, 0.4498], ["Ga", 0.1667, 0.6667, 0.4102], ["Ga", 0.3333, 1.0, 0.4102], ["Ga", 0.1667, 0.1667, 0.4102], ["Ga", 0.3333, 0.5, 0.4102], ["Ga", 0.5, 0.8333, 0.4102], ["Ga", 0.5, 0.3333, 0.4102], ["Ga", 0.6667, 0.6667, 0.4102], ["Ga", 0.8333, 1.0, 0.4102], ["Ga", 0.6667, 0.1667, 0.4102], ["Ga", 0.8333, 0.5, 0.4102], ["Ga", 0.0, 0.8333, 0.4102], ["Ga", 1.0, 0.3333, 0.4102], ["N", 0.0, 0.5, 0.3973], ["N", 0.1667, 0.8333, 0.3973], ["N", 0.0, 0.0, 0.3973], ["N", 0.1667, 0.3333, 0.3973], ["N", 0.3333, 0.6667, 0.3973], ["N", 0.3333, 0.1667, 0.3973], ["N", 0.5, 0.5, 0.3973], ["N", 0.6667, 0.8333, 0.3973], ["N", 0.5, 0.0, 0.3973], ["N", 0.6667, 0.3333, 0.3973], ["N", 0.8333, 0.6667, 0.3973], ["N", 0.8333, 0.1667, 0.3973], ["Ga", 0.0, 0.5, 0.3576], ["Ga", 0.1667, 0.8333, 0.3576], ["Ga", 0.0, 0.0, 0.3576], ["Ga", 0.1667, 0.3333, 0.3576], ["Ga", 0.3333, 0.6667, 0.3576], ["Ga", 0.3333, 0.1667, 0.3576], ["Ga", 0.5, 0.5, 0.3576], ["Ga", 0.6667, 0.8333, 0.3576], ["Ga", 0.5, 0.0, 0.3576], ["Ga", 0.6667, 0.3333, 0.3576], ["Ga", 0.8333, 0.6667, 0.3576], ["Ga", 0.8333, 0.1667, 0.3576], ["N", 0.1667, 0.6667, 0.3447], ["N", 0.3333, 1.0, 0.3447], ["N", 0.1667, 0.1667, 0.3447], ["N", 0.3333, 0.5, 0.3447], ["N", 0.5, 0.8333, 0.3447], ["N", 0.5, 0.3333, 0.3447], ["N", 0.6667, 0.6667, 0.3447], ["N", 0.8333, 1.0, 0.3447], ["N", 0.6667, 0.1667, 0.3447], ["N", 0.8333, 0.5, 0.3447], ["N", 0.0, 0.8333, 0.3447], ["N", 1.0, 0.3333, 0.3447], ["H", 0.3333, 1.0, 0.324], ["H", 0.1667, 0.1667, 0.324], ["H", 0.3333, 0.5, 0.324], ["H", 0.5, 0.8333, 0.324], ["H", 0.6667, 0.6667, 0.324], ["H", 0.6667, 0.1667, 0.324], ["H", 0.8333, 0.5, 0.324], ["H", 0.0, 0.8333, 0.324], ["H", 1.0, 0.3333, 0.324], ["Ga", 0.0074, 0.5024, 0.9999], ["Ga", 0.1697, 0.8387, 0.0013], ["Ga", 0.9978, 0.0011, 0.9989], ["Ga", 0.1728, 0.3342, 0.9979], ["Ga", 0.3303, 0.6678, 0.0018], ["Ga", 0.3317, 0.1624, 0.0003], ["Ga", 0.5038, 0.5023, 0.0007], ["Ga", 0.6649, 0.8287, 0.0013], ["Ga", 0.5051, 0.0045, 0.0016], ["Ga", 0.6649, 0.3258, 0.9984], ["Ga", 0.8358, 0.6684, 0.0024], ["Ga", 0.8377, 0.1638, 0.9992], ["N", 0.1664, 0.6707, 0.0143], ["N", 0.339, 0.0013, 0.0144], ["N", 0.1669, 0.1668, 0.0124], ["N", 0.3353, 0.5022, 0.0126], ["N", 0.4996, 0.8341, 0.013], ["N", 0.501, 0.3323, 0.0118], ["N", 0.6695, 0.6666, 0.0145], ["N", 0.8299, 0.9953, 0.0134], ["N", 0.6739, 0.1676, 0.0133], ["N", 0.8338, 0.4963, 0.0109], ["N", 0.0015, 0.8371, 0.0132], ["N", 0.0053, 0.3337, 0.0117], ["Ga", 0.1664, 0.6675, 0.0532], ["Ga", 0.3341, 0.0002, 0.0532], ["Ga", 0.1664, 0.1669, 0.052], ["Ga", 0.3329, 0.4995, 0.0523], ["Ga", 0.5, 0.8338, 0.0528], ["Ga", 0.5002, 0.3329, 0.052], ["Ga", 0.6668, 0.6669, 0.0533], ["Ga", 0.8331, 0.9995, 0.0525], ["Ga", 0.6683, 0.167, 0.0526], ["Ga", 0.8332, 0.4986, 0.0519], ["Ga", 0.0006, 0.835, 0.0527], ["Ga", 0.0011, 0.333, 0.0518], ["N", 0.0, 0.5, 0.0655], ["N", 0.1667, 0.8333, 0.0655], ["N", 0.0, 0.0, 0.0655], ["N", 0.1667, 0.3333, 0.0655], ["N", 0.3333, 0.6667, 0.0655], ["N", 0.3333, 0.1667, 0.0655], ["N", 0.5, 0.5, 0.0655], ["N", 0.6667, 0.8333, 0.0655], ["N", 0.5, 0.0, 0.0655], ["N", 0.6667, 0.3333, 0.0655], ["N", 0.8333, 0.6667, 0.0655], ["N", 0.8333, 0.1667, 0.0655], ["Ga", 0.0, 0.5, 0.1051], ["Ga", 0.1667, 0.8333, 0.1051], ["Ga", 0.0, 0.0, 0.1051], ["Ga", 0.1667, 0.3333, 0.1051], ["Ga", 0.3333, 0.6667, 0.1051], ["Ga", 0.3333, 0.1667, 0.1051], ["Ga", 0.5, 0.5, 0.1051], ["Ga", 0.6667, 0.8333, 0.1051], ["Ga", 0.5, 0.0, 0.1051], ["Ga", 0.6667, 0.3333, 0.1051], ["Ga", 0.8333, 0.6667, 0.1051], ["Ga", 0.8333, 0.1667, 0.1051], ["N", 0.1667, 0.6667, 0.1181], ["N", 0.3333, 1.0, 0.1181], ["N", 0.1667, 0.1667, 0.1181], ["N", 0.3333, 0.5, 0.1181], ["N", 0.5, 0.8333, 0.1181], ["N", 0.5, 0.3333, 0.1181], ["N", 0.6667, 0.6667, 0.1181], ["N", 0.8333, 1.0, 0.1181], ["N", 0.6667, 0.1667, 0.1181], ["N", 0.8333, 0.5, 0.1181], ["N", 0.0, 0.8333, 0.1181], ["N", 1.0, 0.3333, 0.1181], ["Ga", 0.1667, 0.6667, 0.1577], ["Ga", 0.3333, 1.0, 0.1577], ["Ga", 0.1667, 0.1667, 0.1577], ["Ga", 0.3333, 0.5, 0.1577], ["Ga", 0.5, 0.8333, 0.1577], ["Ga", 0.5, 0.3333, 0.1577], ["Ga", 0.6667, 0.6667, 0.1577], ["Ga", 0.8333, 1.0, 0.1577], ["Ga", 0.6667, 0.1667, 0.1577], ["Ga", 0.8333, 0.5, 0.1577], ["Ga", 0.0, 0.8333, 0.1577], ["Ga", 1.0, 0.3333, 0.1577], ["N", 0.0, 0.5, 0.1707], ["N", 0.1667, 0.8333, 0.1707], ["N", 0.0, 0.0, 0.1707], ["N", 0.1667, 0.3333, 0.1707], ["N", 0.3333, 0.6667, 0.1707], ["N", 0.3333, 0.1667, 0.1707], ["N", 0.5, 0.5, 0.1707], ["N", 0.6667, 0.8333, 0.1707], ["N", 0.5, 0.0, 0.1707], ["N", 0.6667, 0.3333, 0.1707], ["N", 0.8333, 0.6667, 0.1707], ["N", 0.8333, 0.1667, 0.1707], ["Ga", 0.0, 0.5, 0.2103], ["Ga", 0.1667, 0.8333, 0.2103], ["Ga", 0.0, 0.0, 0.2103], ["Ga", 0.1667, 0.3333, 0.2103], ["Ga", 0.3333, 0.6667, 0.2103], ["Ga", 0.3333, 0.1667, 0.2103], ["Ga", 0.5, 0.5, 0.2103], ["Ga", 0.6667, 0.8333, 0.2103], ["Ga", 0.5, 0.0, 0.2103], ["Ga", 0.6667, 0.3333, 0.2103], ["Ga", 0.8333, 0.6667, 0.2103], ["Ga", 0.8333, 0.1667, 0.2103], ["N", 0.1667, 0.6667, 0.2232], ["N", 0.3333, 1.0, 0.2232], ["N", 0.1667, 0.1667, 0.2232], ["N", 0.3333, 0.5, 0.2232], ["N", 0.5, 0.8333, 0.2232], ["N", 0.5, 0.3333, 0.2232], ["N", 0.6667, 0.6667, 0.2232], ["N", 0.8333, 1.0, 0.2232], ["N", 0.6667, 0.1667, 0.2232], ["N", 0.8333, 0.5, 0.2232], ["N", 0.0, 0.8333, 0.2232], ["N", 1.0, 0.3333, 0.2232], ["H", 0.3333, 1.0, 0.2439], ["H", 0.1667, 0.1667, 0.2439], ["H", 0.3333, 0.5, 0.2439], ["H", 0.5, 0.8333, 0.2439], ["H", 0.6667, 0.6667, 0.2439], ["H", 0.6667, 0.1667, 0.2439], ["H", 0.8333, 0.5, 0.2439], ["H", 0.0, 0.8333, 0.2439], ["H", 1.0, 0.3333, 0.2439], ["O", 0.1488, 0.8574, 0.7292], ["B", 0.1809, 0.6194, 0.9523], ["B", 0.3876, 0.8972, 0.7844], ["O", 0.1745, 0.6358, 0.9241], ["B", 0.0011, 0.7248, 0.8486], ["B", 0.8242, 0.5593, 0.8185], ["B", 0.4147, 0.077, 0.6955], ["O", 0.2057, 0.7041, 0.8804], ["O", 0.7394, 0.8558, 0.7308], ["O", 0.9715, 0.4568, 0.605], ["B", 0.3697, 0.7473, 0.8215], ["O", 0.0819, 0.3036, 0.7131], ["O", 0.7075, 0.2961, 0.7883], ["O", 0.3749, 0.1438, 0.6035], ["Mg", 0.9674, 0.7664, 0.7856], ["B", 0.9658, 0.0537, 0.9003], ["O", 0.4893, 0.1182, 0.6423], ["O", 0.3052, 0.7964, 0.706], ["O", 0.4836, 0.5284, 0.8852], ["O", 0.0565, 0.5358, 0.9637], ["B", 0.5832, 0.6297, 0.7912], ["O", 0.9784, 0.0176, 0.9626], ["B", 0.8872, 0.3353, 0.6172], ["O", 0.8722, 0.8289, 0.763], ["B", 0.5749, 0.1488, 0.9504], ["B", 0.2742, 0.2491, 0.7376], ["Mg", 0.6807, 0.0477, 0.6241], ["B", 0.4571, 0.3936, 0.8152], ["O", 0.4817, 0.2105, 0.6845], ["O", 0.33, 0.4514, 0.6435], ["O", 0.251, 0.4809, 0.686], ["O", 0.1792, 0.8657, 0.9647], ["O", 0.816, 0.0548, 0.6505], ["O", 0.5713, 0.6624, 0.9241], ["Mg", 0.5002, 0.8445, 0.8727], ["O", 0.2483, 0.2505, 0.9212], ["Mg", 0.018, 0.1574, 0.6335], ["O", 0.7088, 0.9608, 0.6925], ["O", 0.09, 0.1158, 0.8871], ["O", 0.2903, 0.6691, 0.6064], ["O", 0.1278, 0.1737, 0.7458], ["O", 0.6426, 0.2742, 0.9619], ["B", 0.2633, 0.9926, 0.9532], ["O", 0.4938, 0.4895, 0.7942], ["B", 0.2203, 0.7316, 0.6173], ["O", 0.0166, 0.9921, 0.7017], ["Mg", 0.0045, 0.5659, 0.9008], ["O", 0.6428, 0.3799, 0.6032], ["B", 0.1784, 0.8358, 0.7566], ["O", 0.0603, 0.6845, 0.7656], ["O", 0.7746, 0.4533, 0.8374], ["B", 0.0123, 0.5646, 0.7507], ["O", 0.3912, 0.103, 0.8854], ["O", 0.8723, 0.4508, 0.7553], ["B", 0.6574, 0.8896, 0.7159], ["O", 0.5165, 0.3466, 0.6447], ["O", 0.5486, 0.14, 0.9211], ["Mg", 0.3205, 0.1087, 0.7807], ["B", 0.8425, 0.4773, 0.8617], ["B", 0.4595, 0.5532, 0.911], ["O", 0.6421, 0.7142, 0.8145], ["O", 0.9341, 0.1048, 0.9224], ["O", 0.312, 0.6879, 0.964], ["O", 0.8375, 0.2046, 0.6037], ["O", 0.426, 0.8072, 0.798], ["O", 0.9517, 0.4456, 0.6844], ["B", 0.2074, 0.8526, 0.703], ["Mg", 0.0411, 0.9568, 0.7392], ["O", 0.9417, 0.6172, 0.8674], ["O", 0.3804, 0.9197, 0.8585], ["B", 0.2158, 0.227, 0.8943], ["O", 0.8336, 0.3168, 0.643], ["O", 0.5258, 0.0185, 0.9627], ["B", 0.2726, 0.7203, 0.9046], ["O", 0.8213, 0.2055, 0.6856], ["Mg", 0.1443, 0.5945, 0.6948], ["B", 0.4506, 0.0932, 0.6154], ["B", 0.3222, 0.4006, 0.6185], ["O", 0.3142, 0.3575, 0.7188], ["B", 0.4132, 0.4228, 0.8664], ["B", 0.213, 0.4175, 0.6594], ["B", 0.7476, 0.926, 0.8757], ["O", 0.8912, 0.6145, 0.9217], ["O", 0.9481, 0.0006, 0.6046], ["O", 0.8342, 0.6912, 0.9649], ["B", 0.8167, 0.8935, 0.6136], ["O", 0.4546, 0.7202, 0.8396], ["O", 0.8057, 0.7847, 0.6276], ["B", 0.8673, 0.6534, 0.9435], ["Mg", 0.9138, 0.3373, 0.7211], ["B", 0.5421, 0.381, 0.618], ["B", 0.4087, 0.0781, 0.9117], ["B", 0.8831, 0.3311, 0.6694], ["B", 0.5766, 0.658, 0.9522], ["O", 0.4114, 0.7977, 0.9085], ["B", 0.7851, 0.0725, 0.6763], ["O", 0.3118, 0.8488, 0.7616], ["O", 0.3577, 0.2111, 0.7482], ["O", 0.2445, 0.7205, 0.8319], ["O", 0.1763, 0.7056, 0.6445], ["O", 0.8522, 0.1471, 0.9627], ["B", 0.0852, 0.7376, 0.6578], ["O", 0.4281, 0.023, 0.7956], ["O", 0.6956, 0.8914, 0.6044], ["Mg", 0.6946, 0.1891, 0.8848], ["O", 0.8044, 0.5444, 0.7918], ["O", 0.2946, 0.3023, 0.8727], ["O", 0.9198, 0.6999, 0.8257], ["O", 0.5128, 0.0245, 0.6032], ["O", 0.6147, 0.7865, 0.9643], ["B", 0.5914, 0.7442, 0.8362], ["O", 0.838, 0.3871, 0.8805], ["O", 0.4684, 0.4509, 0.8412], ["O", 0.296, 0.9883, 0.926], ["B", 0.4955, 0.2275, 0.6574], ["O", 0.8978, 0.6685, 0.6025], ["O", 0.204, 0.3453, 0.9612], ["B", 0.0697, 0.0342, 0.6788], ["O", 0.6706, 0.81, 0.8589], ["O", 0.3244, 0.1215, 0.9644], ["O", 0.4915, 0.0316, 0.71], ["O", 0.2773, 0.9903, 0.6907], ["Mg", 0.4853, 0.8378, 0.9457], ["O", 0.1992, 0.8277, 0.604], ["O", 0.0829, 0.3324, 0.6526], ["O", 0.9151, 0.193, 0.7462], ["O", 0.4233, 0.2607, 0.811], ["B", 0.4385, 0.8899, 0.7137], ["O", 0.8643, 0.9382, 0.8866], ["B", 0.2619, 0.3604, 0.9369], ["B", 0.4424, 0.0618, 0.864], ["O", 0.0969, 0.7481, 0.6856], ["B", 0.7876, 0.4173, 0.7778], ["O", 0.5333, 0.535, 0.9644], ["O", 0.5228, 0.8428, 0.7235], ["O", 0.9789, 0.7498, 0.6473], ["O", 0.3333, 0.4911, 0.924], ["Mg", 0.5635, 0.1945, 0.8132], ["B", 0.2192, 0.3811, 0.7063], ["B", 0.7432, 0.7919, 0.7541], ["O", 0.1469, 0.9267, 0.7739], ["O", 0.2026, 0.3184, 0.6046], ["O", 0.457, 0.4362, 0.6061], ["O", 0.6886, 0.0069, 0.8811], ["B", 0.923, 0.0895, 0.9505], ["O", 0.5673, 0.1514, 0.8531], ["O", 0.13, 0.8313, 0.8516], ["B", 0.2385, 0.7955, 0.8551], ["B", 0.8985, 0.7337, 0.6254], ["B", 0.0341, 0.2165, 0.7365], ["O", 0.6229, 0.6884, 0.7667], ["O", 0.079, 0.5362, 0.7319], ["O", 0.1133, 0.0848, 0.6556]]}, "definitions": "The barrier for holes is the channel's valence edge less the insulator's, and that for electrons is the insulator's conduction edge less the channel's. By our own rule, the glass's valence edge passes over one filled level for every 20 anions, which in oxides usually puts it 0.2 to 0.7 eV under the highest, and with nitrogen can put it further. Its conduction edge passes over up to as many empty levels that are spread over fewer than ten atoms.", "run_times": ["r²SCAN and HSE06 on the channel's crystal (4 atoms): 11 s on 16 vCPUs (Intel Xeon).", "melt, quench and vibrations of the glass with PET-MAD, 6 runs (132 atoms): 3,527 to 3,620 s each on 4 vCPUs (AMD EPYC).", "r²SCAN relaxation of the glass in the DFT code, 6 runs (132 atoms): 134 to 739 s each on 16 vCPUs (AMD EPYC, Intel Xeon).", "levels of the glass in the DFT code, once with HSE06 and twice with dielectric-dependent PBE0, 6 runs (132 atoms): 233 to 580 s each on 16 vCPUs (AMD EPYC, Intel Xeon).", "melt and quench of the insulator on the channel with PET-MAD, 10 runs (321 atoms): 1,649 to 3,174 s each on 16 vCPUs (AMD EPYC, Intel Xeon).", "r²SCAN relaxation of the stack in the DFT code, 10 runs (411 atoms): 580 to 1,774 s each on 16 vCPUs (Intel Xeon)."]}